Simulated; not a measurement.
{"formula": "YMoN3", "space_group": "Ama2", "property": "Seebeck coefficient against doping and temperature", "of": {"carriers": "holes"}, "method": {"name": "Boltzmann equation at a constant relaxation time, on r²SCAN's bands with spin–orbit coupling", "program": "The DFT code and BoltzTraP2 26.3.1", "known_error": "In our only tests with gaps over 1 eV in r²SCAN, on three oxides and TiCoSb, whose gaps reach 2.2 eV, it fell short of all 14 measured coefficients, typically by a third."}, "notes": ["BoltzTraP2 interpolated the bands from 477 k-points that symmetry leaves distinct, and misses further points near the edges by about 1 meV.", "Each mass is that of one parabolic band with as many holes and the same conductivity or Seebeck coefficient. Those are of the holes alone, and count the undoped crystal's own among them.", "While one sign of carrier conducts, the coefficient depends on how the relaxation time changes with energy, and not on its length. The second set of values has scattering in proportion to the density of states, which in doped crystals missed measurements by more, nearly always falling short, and sometimes had the wrong sign.", "The highest power factor is sought among the dopings of 10¹⁷ to 10²¹ per cm³ that give the coefficient the carriers' own sign, and leave the Fermi level within 0.5 eV of the gap.", "Doping only moves the Fermi level in the static crystal's bands, which is crude at 10²¹ per cm³. Phonon drag and polarons are left out, and whether the crystal can be so doped or so heated isn't calculated.", "The remaining notes are on the crystal's structure and ground state.", "The gap in r²SCAN is typically 20 to 30% too narrow, by our tests."], "caution": "Some of these results are doubtful; see the notes after them.", "structure": {"cell": {"a": 3.741, "b": 14.45, "c": 5.405}, "sites": [["Y", "4b", 0.25, 0.1676, 0], ["Mo", "4b", 0.25, 0.4114, 0.0508], ["N", "4b", 0.25, 0.0551, 0.6482], ["N", "4b", 0.25, 0.3028, 0.2301], ["N", "4b", 0.25, 0.3852, 0.7298]], "relaxed_in": "r²SCAN", "starting_structure": "a calculated one from the Alexandria database"}, "values": {"net_doping_per_cm3": [1e+18, 1e+19, 1e+20, 1e+21], "seebeck_coefficient_microvolt_per_K": {"300 K": [661, 463, 274, 120], "600 K": [752, 554, 357, 164], "900 K": [728, 583, 385, 186]}, "seebeck_coefficient_with_scattering_by_density_of_states_microvolt_per_K": {"300 K": [558, 362, 179, 77], "600 K": [694, 496, 303, 141], "900 K": [532, 550, 356, 170]}, "seebeck_coefficient_by_axis_microvolt_per_K": {"a": {"300 K": [667, 470, 281, 125], "600 K": [756, 558, 361, 167], "900 K": [752, 585, 386, 186]}, "b": {"300 K": [618, 421, 229, 59], "600 K": [701, 503, 306, 120], "900 K": [754, 563, 366, 181]}, "c": {"300 K": [587, 389, 195, 21], "600 K": [675, 477, 281, 103], "900 K": [-71, 548, 369, 203]}}, "conductivity_over_relaxation_time_1e18_per_ohm_m_s": {"300 K": [0.027, 0.27, 2.6, 22], "600 K": [0.021, 0.21, 2.1, 19], "900 K": [0.019, 0.18, 1.8, 16]}, "conductivity_over_relaxation_time_by_axis_1e18_per_ohm_m_s": {"a": {"300 K": [0.072, 0.72, 7.0, 62], "600 K": [0.059, 0.59, 5.9, 54], "900 K": [0.052, 0.51, 5.0, 47]}, "b": {"300 K": [0.006, 0.06, 0.56, 3.2], "600 K": [0.0031, 0.031, 0.3, 2.2], "900 K": [0.0023, 0.022, 0.22, 1.8]}, "c": {"300 K": [0.0031, 0.031, 0.27, 1.0], "600 K": [0.0013, 0.013, 0.12, 0.72], "900 K": [0.0016, 0.0084, 0.081, 0.63]}}, "undoped_seebeck_coefficient_microvolt_per_K": {"600 K": -130, "900 K": -110}, "undoped_seebeck_coefficient_with_scattering_by_density_of_states_microvolt_per_K": {"600 K": -808, "900 K": -586}, "undoped_seebeck_coefficient_by_axis_microvolt_per_K": {"a": {"600 K": 224, "900 K": 144}, "b": {"600 K": 1085, "900 K": 681}, "c": {"600 K": -1106, "900 K": -778}}, "undoped_conductivity_over_relaxation_time_1e18_per_ohm_m_s": {"600 K": 6.6e-05, "900 K": 0.0065}, "undoped_conductivity_over_relaxation_time_by_axis_1e18_per_ohm_m_s": {"a": {"600 K": 0.00014, "900 K": 0.013}, "b": {"600 K": 4.4e-06, "900 K": 0.00037}, "c": {"600 K": 5.5e-05, "900 K": 0.0056}}, "undoped_carriers_of_each_sign_per_cm3": {"600 K": 1300000000000000.0, "900 K": 1.4e+17}, "fermi_level_below_the_valence_band_top_eV": {"300 K": [-0.12, -0.06, 0.0, 0.09], "600 K": [-0.32, -0.2, -0.08, 0.06], "900 K": [-0.54, -0.36, -0.18, 0.02]}, "conductivity_mass_in_electron_masses": {"300 K": [1.0, 1.0, 1.1, 1.3], "600 K": [1.3, 1.3, 1.3, 1.5], "900 K": [1.6, 1.6, 1.6, 1.7]}, "seebeck_mass_in_electron_masses": {"300 K": [3.7, 3.7, 3.8, 4.5], "600 K": [3.7, 3.7, 3.7, 3.5], "900 K": [3.1, 3.1, 3.1, 2.8]}, "highest_power_factor_over_relaxation_time_1e10_W_per_m_K2_s": {"300 K": 33, "600 K": 52, "900 K": 57}, "doping_at_that_power_factor_per_cm3": {"300 K": 7e+20, "600 K": 8e+20, "900 K": 1e+21}, "seebeck_coefficient_at_that_power_factor_microvolt_per_K": {"300 K": 139, "600 K": 180, "900 K": 190}, "gap_of_these_bands_eV": 1.26}, "ground_state": {"method": "r²SCAN", "program": "dft", "energy_above_hull_meV_per_atom": 34, "magnetic_order": "none"}, "notes_on_the_results": {"notes": ["The undoped crystal's own electrons and holes change the coefficient by 10 μV/K or more up to 10¹⁸ per cm³ at 900 K, and the second set's often at heavier doping and lower temperature too. Those values hang on the gap, and on giving electrons and holes the same relaxation time. r²SCAN usually makes a gap too narrow. HSE06 gives these bands a gap of 1.98 eV.", "The bands have a gap of 1.26 eV, against a gap of 1.26 eV without spin–orbit coupling.", "Within 0.3 eV of their top, the valence bands have maxima at a point near k = (0.3, 0, 0) (2 valleys). Here k is in the reciprocal axes of the conventional cell. Valleys with a barrier of under 15 meV between them count as one.", "The undoped values hang on the gap, and the coefficient above all on the assumption that electrons and holes have the same relaxation time. At 600 K they hold only for a perfect crystal, since a real one's defects can outnumber so few carriers. At 600 K the coefficient can be tens of μV/K off, since the sums count no state over 18 kT from the Fermi level. At 300 K the gap is too wide for the sums to give them.", "The values without an axis are for grains of all orientations side by side. It can conduct under 5% as well along b and along c as it does at best, so the coefficient there is of little use, and a few carriers of the other sign can set it.", "The remaining notes are on the crystal's structure and ground state.", "The crystal lies 34 meV per atom above another structure of this formula, one from the Materials Project in space group C2/c."]}, "run_times": {"this_property": ["r²SCAN+SOC single point with band energies, 3 runs (10 atoms, 80 k-points): from 12 s (bands at 56 k-points) to 42 s (bands at 191 k-points) on 16 vCPUs (Intel Xeon), summing to 93 s.", "BoltzTraP2, band interpolation and Boltzmann transport (10 atoms, 14 bands, 477 irreducible k-points): 6 s on 4 vCPUs (AMD EPYC).", "BoltzTraP2, band interpolation and search for valleys (10 atoms, 14 bands, 477 irreducible k-points): 3 s on 4 vCPUs (AMD EPYC).", "Together these used 25 vCPU-minutes."]}}